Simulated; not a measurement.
{"material": "amorphous Tb₂Ti₂O₇ on GaN", "family": "amorphous insulators on GaN and silicon carbide", "design": {"channel": "GaN", "host": "Tb", "guest": "Ti", "share": 0.5, "nitrogen": 0}, "what": "one periodic stack of amorphous Tb₂Ti₂O₇ and GaN(0001), with two interfaces", "formula": "Ga120Tb20Ti20H18N120O79", "method": "Quenched from the melt with the learned potential PET-MAD, and partly relaxed in r²SCAN (our DFT code) with the channel's inner planes held. The barriers use this stack's line-up, HSE06 edges for the channel, and dielectric-dependent PBE0 edges for the vibrating glass. The channel is two mirrored halves, whose backs are capped with hydrogen and face each other across a gap.", "check_against_measurements": {"summary": "Barriers for holes were compared with 18 photoemission values from three groups, mostly of simple oxides on GaN. A change of insulator within one group's values was 0.63 eV off, against 1.03 eV for predicting no change, but among the metal oxides alone it was hardly better than predicting no change. Barriers for electrons failed the same check (1.6 eV off, no better than no change), and oxynitrides, the interface's own dipole and the other properties are unchecked.", "properties": {"barrier for holes": {"bar": "missed, with an error in a change of 0.63 eV, where 0.5 was allowed and predicting no change gives 1.03", "least_change_taken_as_resolved": "0.65 eV"}}, "failed": {"barrier for electrons": "an error in a change of 1.63 eV, against a bar of 0.50 and 1.60 for predicting no change"}}, "known_limit": "Against 12 measured cases on GaN and SiC, ten of this method's conduction edges were within about 0.8 eV, as often high as low. MgO's was about 3 eV too low, and that of an oxide of Al and Ti 1.5 eV too high. So a change in the barrier for electrons between insulators was no better than predicting none. Where our DFT code holds a lanthanide's 4f shell in the core, it uses pslibrary's PAW files with an added f projector. That projector was set by agreement with VASP, so a repeat in VASP isn't wholly independent.", "caveats": ["The learned potential treated Tb as Y. DFT has Tb with its 4f shell in the core, so the edges leave out any 4f levels.", "By our own rule, a cell is partly crystallised if its cations' strongest Bragg peak is over half a perfect crystal's. Glassy ones have 0.15 to 0.4 of it, and some lie between.", "The hybrid's gaps of these glasses can miss those of real films by about 2 eV either way. Silica's is 9.9 eV against a measured 8.9 (Afanas'ev and Stesmans, 2000), and MgO's barriers on GaN are 2.3 eV for holes and 0.1 for electrons, against a measured 1.2 and 2.8 (Supardan and colleagues, 2019)."], "against_photoemission": "This very pair wasn't compared. In the check's TiO₂ on GaN, the insulator's conduction edge over the channel's valence edge is 0.53 eV above one group's measured value, and the barrier for holes is 0.34 eV above one group's measured value. This design may miss by another amount.", "quench_ps": 13.8, "partly_crystallised": false, "strongest_bragg_peak_of_the_cations": 0.281, "barriers_ev": {"electrons": 0.845, "holes": 1.229}, "r2scan_gap_at_one_k_point_ev": 2.062, "largest_force_left_ev_angstrom": 0.029, "structure_from_learned_potential": {"lattice_angstrom": [[9.567, 5.524, 0.0], [-9.567, 5.524, 0.0], [0.0, 0.0, 47.362]], "sites_fractional": [["Ga", 0.0048, 0.5058, 0.5913], ["Ga", 0.1717, 0.8351, 0.5926], ["Ga", 0.0049, 0.0019, 0.593], ["Ga", 0.1836, 0.3438, 0.5932], ["Ga", 0.3401, 0.6746, 0.5922], ["Ga", 0.3359, 0.1641, 0.5909], ["Ga", 0.5148, 0.4967, 0.591], ["Ga", 0.666, 0.8289, 0.5946], ["Ga", 0.5063, 0.0048, 0.5913], ["Ga", 0.6731, 0.3322, 0.5923], ["Ga", 0.839, 0.6686, 0.5933], ["Ga", 0.8363, 0.1647, 0.591], ["N", 0.1719, 0.6692, 0.5784], ["N", 0.3365, 0.9979, 0.578], ["N", 0.1698, 0.171, 0.5791], ["N", 0.3494, 0.5088, 0.5791], ["N", 0.5078, 0.8387, 0.5786], ["N", 0.5048, 0.3276, 0.5782], ["N", 0.6744, 0.6682, 0.5787], ["N", 0.8349, 0.9964, 0.5799], ["N", 0.6736, 0.1695, 0.5778], ["N", 0.8363, 0.5014, 0.5787], ["N", 0.0047, 0.8347, 0.5792], ["N", 0.0075, 0.3361, 0.5803], ["Ga", 0.1677, 0.6675, 0.5374], ["Ga", 0.3335, 0.9991, 0.5373], ["Ga", 0.1665, 0.1672, 0.5378], ["Ga", 0.3356, 0.5015, 0.5378], ["Ga", 0.5016, 0.8341, 0.5377], ["Ga", 0.5006, 0.3324, 0.5371], ["Ga", 0.668, 0.6676, 0.5377], ["Ga", 0.833, 0.9985, 0.5382], ["Ga", 0.6672, 0.1672, 0.5371], ["Ga", 0.8333, 0.5004, 0.5376], ["Ga", 0.0004, 0.8332, 0.538], ["Ga", 0.0013, 0.3338, 0.5381], ["N", 0.0, 0.5, 0.5241], ["N", 0.1667, 0.8333, 0.5241], ["N", 0.0, 0.0, 0.5241], ["N", 0.1667, 0.3333, 0.5241], ["N", 0.3333, 0.6667, 0.5241], ["N", 0.3333, 0.1667, 0.5241], ["N", 0.5, 0.5, 0.5241], ["N", 0.6667, 0.8333, 0.5241], ["N", 0.5, 0.0, 0.5241], ["N", 0.6667, 0.3333, 0.5241], ["N", 0.8333, 0.6667, 0.5241], ["N", 0.8333, 0.1667, 0.5241], ["Ga", 0.0, 0.5, 0.4827], ["Ga", 0.1667, 0.8333, 0.4827], ["Ga", 0.0, 0.0, 0.4827], ["Ga", 0.1667, 0.3333, 0.4827], ["Ga", 0.3333, 0.6667, 0.4827], ["Ga", 0.3333, 0.1667, 0.4827], ["Ga", 0.5, 0.5, 0.4827], ["Ga", 0.6667, 0.8333, 0.4827], ["Ga", 0.5, 0.0, 0.4827], ["Ga", 0.6667, 0.3333, 0.4827], ["Ga", 0.8333, 0.6667, 0.4827], ["Ga", 0.8333, 0.1667, 0.4827], ["N", 0.1667, 0.6667, 0.4692], ["N", 0.3333, 1.0, 0.4692], ["N", 0.1667, 0.1667, 0.4692], ["N", 0.3333, 0.5, 0.4692], ["N", 0.5, 0.8333, 0.4692], ["N", 0.5, 0.3333, 0.4692], ["N", 0.6667, 0.6667, 0.4692], ["N", 0.8333, 1.0, 0.4692], ["N", 0.6667, 0.1667, 0.4692], ["N", 0.8333, 0.5, 0.4692], ["N", 0.0, 0.8333, 0.4692], ["N", 1.0, 0.3333, 0.4692], ["Ga", 0.1667, 0.6667, 0.4279], ["Ga", 0.3333, 1.0, 0.4279], ["Ga", 0.1667, 0.1667, 0.4279], ["Ga", 0.3333, 0.5, 0.4279], ["Ga", 0.5, 0.8333, 0.4279], ["Ga", 0.5, 0.3333, 0.4279], ["Ga", 0.6667, 0.6667, 0.4279], ["Ga", 0.8333, 1.0, 0.4279], ["Ga", 0.6667, 0.1667, 0.4279], ["Ga", 0.8333, 0.5, 0.4279], ["Ga", 0.0, 0.8333, 0.4279], ["Ga", 1.0, 0.3333, 0.4279], ["N", 0.0, 0.5, 0.4144], ["N", 0.1667, 0.8333, 0.4144], ["N", 0.0, 0.0, 0.4144], ["N", 0.1667, 0.3333, 0.4144], ["N", 0.3333, 0.6667, 0.4144], ["N", 0.3333, 0.1667, 0.4144], ["N", 0.5, 0.5, 0.4144], ["N", 0.6667, 0.8333, 0.4144], ["N", 0.5, 0.0, 0.4144], ["N", 0.6667, 0.3333, 0.4144], ["N", 0.8333, 0.6667, 0.4144], ["N", 0.8333, 0.1667, 0.4144], ["Ga", 0.0, 0.5, 0.3731], ["Ga", 0.1667, 0.8333, 0.3731], ["Ga", 0.0, 0.0, 0.3731], ["Ga", 0.1667, 0.3333, 0.3731], ["Ga", 0.3333, 0.6667, 0.3731], ["Ga", 0.3333, 0.1667, 0.3731], ["Ga", 0.5, 0.5, 0.3731], ["Ga", 0.6667, 0.8333, 0.3731], ["Ga", 0.5, 0.0, 0.3731], ["Ga", 0.6667, 0.3333, 0.3731], ["Ga", 0.8333, 0.6667, 0.3731], ["Ga", 0.8333, 0.1667, 0.3731], ["N", 0.1667, 0.6667, 0.3595], ["N", 0.3333, 1.0, 0.3595], ["N", 0.1667, 0.1667, 0.3595], ["N", 0.3333, 0.5, 0.3595], ["N", 0.5, 0.8333, 0.3595], ["N", 0.5, 0.3333, 0.3595], ["N", 0.6667, 0.6667, 0.3595], ["N", 0.8333, 1.0, 0.3595], ["N", 0.6667, 0.1667, 0.3595], ["N", 0.8333, 0.5, 0.3595], ["N", 0.0, 0.8333, 0.3595], ["N", 1.0, 0.3333, 0.3595], ["H", 0.3333, 1.0, 0.338], ["H", 0.1667, 0.1667, 0.338], ["H", 0.3333, 0.5, 0.338], ["H", 0.5, 0.8333, 0.338], ["H", 0.6667, 0.6667, 0.338], ["H", 0.6667, 0.1667, 0.338], ["H", 0.8333, 0.5, 0.338], ["H", 0.0, 0.8333, 0.338], ["H", 1.0, 0.3333, 0.338], ["Ga", 0.0018, 0.5018, 0.0003], ["Ga", 0.1635, 0.8344, 0.9998], ["Ga", 0.9926, 0.0027, 0.0016], ["Ga", 0.1629, 0.3349, 0.9991], ["Ga", 0.3343, 0.67, 0.996], ["Ga", 0.3243, 0.1629, 0.9989], ["Ga", 0.4942, 0.4949, 0.999], ["Ga", 0.6621, 0.8321, 0.9993], ["Ga", 0.5032, 0.0048, 0.9994], ["Ga", 0.6653, 0.3323, 0.0003], ["Ga", 0.8309, 0.6705, 0.0007], ["Ga", 0.8318, 0.1684, 0.0033], ["N", 0.1684, 0.6691, 0.0125], ["N", 0.3326, 0.0016, 0.0128], ["N", 0.1624, 0.1689, 0.0139], ["N", 0.3311, 0.5032, 0.0121], ["N", 0.4948, 0.8343, 0.0128], ["N", 0.4956, 0.329, 0.0124], ["N", 0.6611, 0.6617, 0.0134], ["N", 0.8252, 0.9973, 0.015], ["N", 0.6644, 0.1688, 0.0147], ["N", 0.8331, 0.5017, 0.0132], ["N", 0.9979, 0.8362, 0.0136], ["N", 0.0014, 0.3375, 0.0144], ["Ga", 0.1681, 0.6673, 0.0541], ["Ga", 0.3337, 0.0006, 0.0542], ["Ga", 0.1666, 0.1675, 0.0548], ["Ga", 0.3331, 0.5012, 0.0538], ["Ga", 0.4988, 0.833, 0.054], ["Ga", 0.4993, 0.3328, 0.0542], ["Ga", 0.6656, 0.6658, 0.0545], ["Ga", 0.8318, 0.9988, 0.0555], ["Ga", 0.6657, 0.1666, 0.0553], ["Ga", 0.8336, 0.5002, 0.0546], ["Ga", 0.0001, 0.8337, 0.0548], ["Ga", 0.0012, 0.3345, 0.0552], ["N", 0.0, 0.5, 0.0684], ["N", 0.1667, 0.8333, 0.0684], ["N", 0.0, 0.0, 0.0684], ["N", 0.1667, 0.3333, 0.0684], ["N", 0.3333, 0.6667, 0.0684], ["N", 0.3333, 0.1667, 0.0684], ["N", 0.5, 0.5, 0.0684], ["N", 0.6667, 0.8333, 0.0684], ["N", 0.5, 0.0, 0.0684], ["N", 0.6667, 0.3333, 0.0684], ["N", 0.8333, 0.6667, 0.0684], ["N", 0.8333, 0.1667, 0.0684], ["Ga", 0.0, 0.5, 0.1097], ["Ga", 0.1667, 0.8333, 0.1097], ["Ga", 0.0, 0.0, 0.1097], ["Ga", 0.1667, 0.3333, 0.1097], ["Ga", 0.3333, 0.6667, 0.1097], ["Ga", 0.3333, 0.1667, 0.1097], ["Ga", 0.5, 0.5, 0.1097], ["Ga", 0.6667, 0.8333, 0.1097], ["Ga", 0.5, 0.0, 0.1097], ["Ga", 0.6667, 0.3333, 0.1097], ["Ga", 0.8333, 0.6667, 0.1097], ["Ga", 0.8333, 0.1667, 0.1097], ["N", 0.1667, 0.6667, 0.1232], ["N", 0.3333, 1.0, 0.1232], ["N", 0.1667, 0.1667, 0.1232], ["N", 0.3333, 0.5, 0.1232], ["N", 0.5, 0.8333, 0.1232], ["N", 0.5, 0.3333, 0.1232], ["N", 0.6667, 0.6667, 0.1232], ["N", 0.8333, 1.0, 0.1232], ["N", 0.6667, 0.1667, 0.1232], ["N", 0.8333, 0.5, 0.1232], ["N", 0.0, 0.8333, 0.1232], ["N", 1.0, 0.3333, 0.1232], ["Ga", 0.1667, 0.6667, 0.1645], ["Ga", 0.3333, 1.0, 0.1645], ["Ga", 0.1667, 0.1667, 0.1645], ["Ga", 0.3333, 0.5, 0.1645], ["Ga", 0.5, 0.8333, 0.1645], ["Ga", 0.5, 0.3333, 0.1645], ["Ga", 0.6667, 0.6667, 0.1645], ["Ga", 0.8333, 1.0, 0.1645], ["Ga", 0.6667, 0.1667, 0.1645], ["Ga", 0.8333, 0.5, 0.1645], ["Ga", 0.0, 0.8333, 0.1645], ["Ga", 1.0, 0.3333, 0.1645], ["N", 0.0, 0.5, 0.178], ["N", 0.1667, 0.8333, 0.178], ["N", 0.0, 0.0, 0.178], ["N", 0.1667, 0.3333, 0.178], ["N", 0.3333, 0.6667, 0.178], ["N", 0.3333, 0.1667, 0.178], ["N", 0.5, 0.5, 0.178], ["N", 0.6667, 0.8333, 0.178], ["N", 0.5, 0.0, 0.178], ["N", 0.6667, 0.3333, 0.178], ["N", 0.8333, 0.6667, 0.178], ["N", 0.8333, 0.1667, 0.178], ["Ga", 0.0, 0.5, 0.2193], ["Ga", 0.1667, 0.8333, 0.2193], ["Ga", 0.0, 0.0, 0.2193], ["Ga", 0.1667, 0.3333, 0.2193], ["Ga", 0.3333, 0.6667, 0.2193], ["Ga", 0.3333, 0.1667, 0.2193], ["Ga", 0.5, 0.5, 0.2193], ["Ga", 0.6667, 0.8333, 0.2193], ["Ga", 0.5, 0.0, 0.2193], ["Ga", 0.6667, 0.3333, 0.2193], ["Ga", 0.8333, 0.6667, 0.2193], ["Ga", 0.8333, 0.1667, 0.2193], ["N", 0.1667, 0.6667, 0.2329], ["N", 0.3333, 1.0, 0.2329], ["N", 0.1667, 0.1667, 0.2329], ["N", 0.3333, 0.5, 0.2329], ["N", 0.5, 0.8333, 0.2329], ["N", 0.5, 0.3333, 0.2329], ["N", 0.6667, 0.6667, 0.2329], ["N", 0.8333, 1.0, 0.2329], ["N", 0.6667, 0.1667, 0.2329], ["N", 0.8333, 0.5, 0.2329], ["N", 0.0, 0.8333, 0.2329], ["N", 1.0, 0.3333, 0.2329], ["H", 0.3333, 1.0, 0.2544], ["H", 0.1667, 0.1667, 0.2544], ["H", 0.3333, 0.5, 0.2544], ["H", 0.5, 0.8333, 0.2544], ["H", 0.6667, 0.6667, 0.2544], ["H", 0.6667, 0.1667, 0.2544], ["H", 0.8333, 0.5, 0.2544], ["H", 0.0, 0.8333, 0.2544], ["H", 1.0, 0.3333, 0.2544], ["O", 0.4099, 0.6472, 0.6928], ["Ti", 0.686, 0.4729, 0.6548], ["Ti", 0.0283, 0.2625, 0.8824], ["Ti", 0.3464, 0.3668, 0.8768], ["Ti", 0.6887, 0.1612, 0.6531], ["O", 0.524, 0.0355, 0.6297], ["O", 0.0721, 0.7105, 0.8467], ["O", 0.2142, 0.119, 0.8012], ["O", 0.1551, 0.3349, 0.9595], ["O", 0.0577, 0.3056, 0.8017], ["O", 0.2169, 0.3935, 0.6309], ["Tb", 0.1068, 0.6836, 0.7618], ["O", 0.1058, 0.4466, 0.8744], ["O", 0.1726, 0.2413, 0.8618], ["Ti", 0.8937, 0.7016, 0.8249], ["Tb", 0.3417, 0.8744, 0.9371], ["Tb", 0.6988, 0.9746, 0.7156], ["O", 0.2778, 0.5759, 0.7442], ["O", 0.5468, 0.9479, 0.7468], ["Ti", 0.4036, 0.9702, 0.7497], ["O", 0.1305, 0.2886, 0.7537], ["O", 0.4477, 0.2863, 0.8578], ["O", 0.006, 0.7619, 0.7908], ["O", 0.9555, 0.2996, 0.9164], ["O", 0.1669, 0.6686, 0.6771], ["Tb", 0.4409, 0.584, 0.649], ["O", 0.9898, 0.7844, 0.7349], ["O", 0.7871, 0.0366, 0.9195], ["O", 0.8315, 0.5003, 0.9103], ["O", 0.4487, 0.1525, 0.7411], ["O", 0.6803, 0.6546, 0.9063], ["Ti", 0.7429, 0.3802, 0.7859], ["O", 0.6251, 0.6062, 0.6801], ["Tb", 0.8445, 0.7987, 0.7656], ["O", 0.5589, 0.334, 0.7934], ["O", 0.8778, 0.9861, 0.6933], ["O", 0.6645, 0.7476, 0.7335], ["O", 0.8571, 0.4908, 0.8145], ["O", 0.5479, 0.4773, 0.6299], ["O", 0.9205, 0.2029, 0.852], ["Tb", 0.1975, 0.9269, 0.8161], ["O", 0.4513, 0.4525, 0.96], ["Ti", 0.9274, 0.1953, 0.7706], ["Tb", 0.5197, 0.6421, 0.9343], ["Tb", 0.0249, 0.3546, 0.651], ["O", 0.4324, 0.5183, 0.8561], ["O", 0.2195, 0.7195, 0.9016], ["O", 0.5954, 0.0136, 0.6795], ["O", 0.1692, 0.8509, 0.961], ["Ti", 0.2926, 0.3033, 0.9399], ["O", 0.9657, 0.0081, 0.9633], ["O", 0.8395, 0.6638, 0.9613], ["Ti", 0.8412, 0.5129, 0.9484], ["Ti", 0.2211, 0.4557, 0.7769], ["O", 0.8971, 0.0229, 0.7806], ["O", 0.2544, 0.838, 0.7263], ["O", 0.0059, 0.9877, 0.6321], ["Tb", 0.3966, 0.2181, 0.6999], ["O", 0.2572, 0.9779, 0.908], ["O", 0.0374, 0.533, 0.7249], ["O", 0.7996, 0.2493, 0.7824], ["O", 0.1978, 0.1767, 0.6755], ["Tb", 0.3766, 0.8712, 0.6598], ["Ti", 0.5293, 0.5989, 0.7133], ["Tb", 0.1458, 0.507, 0.9253], ["Ti", 0.1305, 0.8978, 0.7119], ["O", 0.6298, 0.7943, 0.9628], ["O", 0.3597, 0.7072, 0.6305], ["O", 0.0127, 0.5267, 0.6307], ["O", 0.8437, 0.6572, 0.6328], ["O", 0.7939, 0.4803, 0.7542], ["O", 0.6113, 0.3419, 0.6835], ["O", 0.3146, 0.4551, 0.9118], ["Ti", 0.8117, 0.6378, 0.8912], ["O", 0.871, 0.1719, 0.7329], ["O", 0.8423, 0.1884, 0.9655], ["O", 0.4387, 0.4151, 0.7248], ["O", 0.8287, 0.2734, 0.6784], ["O", 0.5217, 0.0268, 0.9603], ["O", 0.6945, 0.3463, 0.9607], ["Tb", 0.694, 0.1712, 0.9318], ["O", 0.3012, 0.8899, 0.7812], ["O", 0.1687, 0.8319, 0.6323], ["O", 0.5388, 0.1179, 0.8976], ["O", 0.2951, 0.9726, 0.8577], ["Tb", 0.0228, 0.4506, 0.8316], ["O", 0.155, 0.5653, 0.7944], ["Ti", 0.1763, 0.0332, 0.6528], ["O", 0.7599, 0.5946, 0.8543], ["Tb", 0.0815, 0.9537, 0.9341], ["O", 0.3765, 0.2615, 0.9081], ["O", 0.3267, 0.6725, 0.9553], ["O", 0.6925, 0.3319, 0.6321], ["Tb", 0.0614, 0.1772, 0.7111], ["O", 0.8636, 0.5527, 0.6767], ["Tb", 0.5551, 0.4825, 0.8262], ["Ti", 0.9367, 0.1344, 0.9399], ["O", 0.9923, 0.7951, 0.8969], ["O", 0.1794, 0.0701, 0.7268], ["O", 0.0333, 0.8426, 0.6763], ["Tb", 0.8285, 0.8303, 0.6602], ["O", 0.3109, 0.1336, 0.6286], ["O", 0.136, 0.395, 0.6921], ["O", 0.0919, 0.157, 0.916], ["O", 0.002, 0.517, 0.9603], ["Tb", 0.818, 0.4088, 0.712], ["Ti", 0.2004, 0.5634, 0.7087], ["Tb", 0.0379, 0.1153, 0.825], ["O", 0.9781, 0.8898, 0.8335], ["Tb", 0.3551, 0.2592, 0.7693], ["O", 0.6492, 0.7876, 0.6327], ["Ti", 0.1594, 0.8133, 0.8797], ["Ti", 0.3998, 0.132, 0.8842], ["O", 0.2781, 0.1544, 0.9604], ["Ti", 0.0289, 0.6725, 0.6554], ["O", 0.7395, 0.6694, 0.8026], ["O", 0.8302, 0.1665, 0.6306], ["O", 0.2989, 0.0045, 0.6804], ["O", 0.3701, 0.4496, 0.7905]]}, "structure_after_r2scan": {"lattice_angstrom": [[9.567, 5.524, 0.0], [-9.567, 5.524, 0.0], [0.0, 0.0, 47.362]], "sites_fractional": [["Ga", 0.0029, 0.5049, 0.5909], ["Ga", 0.1696, 0.8336, 0.5928], ["Ga", 0.0024, 0.9998, 0.593], ["Ga", 0.1819, 0.3424, 0.5934], ["Ga", 0.3381, 0.674, 0.592], ["Ga", 0.334, 0.1629, 0.5914], ["Ga", 0.5132, 0.4955, 0.5911], ["Ga", 0.6635, 0.8269, 0.5944], ["Ga", 0.5045, 0.0033, 0.5913], ["Ga", 0.6715, 0.331, 0.5923], ["Ga", 0.8371, 0.6671, 0.5932], ["Ga", 0.8341, 0.1629, 0.591], ["N", 0.1701, 0.6685, 0.5782], ["N", 0.3348, 0.9971, 0.5783], ["N", 0.1682, 0.1693, 0.5793], ["N", 0.3481, 0.5079, 0.5793], ["N", 0.5061, 0.8377, 0.5785], ["N", 0.5031, 0.3262, 0.5783], ["N", 0.6729, 0.6668, 0.5786], ["N", 0.833, 0.9951, 0.5799], ["N", 0.6719, 0.1683, 0.5778], ["N", 0.8342, 0.5001, 0.5786], ["N", 0.0031, 0.8334, 0.5792], ["N", 0.0059, 0.3351, 0.5804], ["Ga", 0.1676, 0.6677, 0.5373], ["Ga", 0.3333, 0.9991, 0.5374], ["Ga", 0.1663, 0.167, 0.5379], ["Ga", 0.3356, 0.5015, 0.5379], ["Ga", 0.5014, 0.8341, 0.5377], ["Ga", 0.5004, 0.3322, 0.5372], ["Ga", 0.668, 0.6674, 0.5377], ["Ga", 0.8328, 0.9983, 0.5382], ["Ga", 0.667, 0.167, 0.5371], ["Ga", 0.833, 0.5004, 0.5375], ["Ga", 0.0002, 0.8331, 0.538], ["Ga", 0.0012, 0.3336, 0.5381], ["N", 0.0, 0.5, 0.5241], ["N", 0.1667, 0.8333, 0.5241], ["N", 0.0, 0.0, 0.5241], ["N", 0.1667, 0.3333, 0.5241], ["N", 0.3333, 0.6667, 0.5241], ["N", 0.3333, 0.1667, 0.5241], ["N", 0.5, 0.5, 0.5241], ["N", 0.6667, 0.8333, 0.5241], ["N", 0.5, 0.0, 0.5241], ["N", 0.6667, 0.3333, 0.5241], ["N", 0.8333, 0.6667, 0.5241], ["N", 0.8333, 0.1667, 0.5241], ["Ga", 0.0, 0.5, 0.4827], ["Ga", 0.1667, 0.8333, 0.4827], ["Ga", 0.0, 0.0, 0.4827], ["Ga", 0.1667, 0.3333, 0.4827], ["Ga", 0.3333, 0.6667, 0.4827], ["Ga", 0.3333, 0.1667, 0.4827], ["Ga", 0.5, 0.5, 0.4827], ["Ga", 0.6667, 0.8333, 0.4827], ["Ga", 0.5, 0.0, 0.4827], ["Ga", 0.6667, 0.3333, 0.4827], ["Ga", 0.8333, 0.6667, 0.4827], ["Ga", 0.8333, 0.1667, 0.4827], ["N", 0.1667, 0.6667, 0.4692], ["N", 0.3333, 1.0, 0.4692], ["N", 0.1667, 0.1667, 0.4692], ["N", 0.3333, 0.5, 0.4692], ["N", 0.5, 0.8333, 0.4692], ["N", 0.5, 0.3333, 0.4692], ["N", 0.6667, 0.6667, 0.4692], ["N", 0.8333, 1.0, 0.4692], ["N", 0.6667, 0.1667, 0.4692], ["N", 0.8333, 0.5, 0.4692], ["N", 0.0, 0.8333, 0.4692], ["N", 1.0, 0.3333, 0.4692], ["Ga", 0.1667, 0.6667, 0.4279], ["Ga", 0.3333, 1.0, 0.4279], ["Ga", 0.1667, 0.1667, 0.4279], ["Ga", 0.3333, 0.5, 0.4279], ["Ga", 0.5, 0.8333, 0.4279], ["Ga", 0.5, 0.3333, 0.4279], ["Ga", 0.6667, 0.6667, 0.4279], ["Ga", 0.8333, 1.0, 0.4279], ["Ga", 0.6667, 0.1667, 0.4279], ["Ga", 0.8333, 0.5, 0.4279], ["Ga", 0.0, 0.8333, 0.4279], ["Ga", 1.0, 0.3333, 0.4279], ["N", 0.0, 0.5, 0.4144], ["N", 0.1667, 0.8333, 0.4144], ["N", 0.0, 0.0, 0.4144], ["N", 0.1667, 0.3333, 0.4144], ["N", 0.3333, 0.6667, 0.4144], ["N", 0.3333, 0.1667, 0.4144], ["N", 0.5, 0.5, 0.4144], ["N", 0.6667, 0.8333, 0.4144], ["N", 0.5, 0.0, 0.4144], ["N", 0.6667, 0.3333, 0.4144], ["N", 0.8333, 0.6667, 0.4144], ["N", 0.8333, 0.1667, 0.4144], ["Ga", 0.0, 0.5, 0.3731], ["Ga", 0.1667, 0.8333, 0.3731], ["Ga", 0.0, 0.0, 0.3731], ["Ga", 0.1667, 0.3333, 0.3731], ["Ga", 0.3333, 0.6667, 0.3731], ["Ga", 0.3333, 0.1667, 0.3731], ["Ga", 0.5, 0.5, 0.3731], ["Ga", 0.6667, 0.8333, 0.3731], ["Ga", 0.5, 0.0, 0.3731], ["Ga", 0.6667, 0.3333, 0.3731], ["Ga", 0.8333, 0.6667, 0.3731], ["Ga", 0.8333, 0.1667, 0.3731], ["N", 0.1667, 0.6667, 0.3595], ["N", 0.3333, 1.0, 0.3595], ["N", 0.1667, 0.1667, 0.3595], ["N", 0.3333, 0.5, 0.3595], ["N", 0.5, 0.8333, 0.3595], ["N", 0.5, 0.3333, 0.3595], ["N", 0.6667, 0.6667, 0.3595], ["N", 0.8333, 1.0, 0.3595], ["N", 0.6667, 0.1667, 0.3595], ["N", 0.8333, 0.5, 0.3595], ["N", 0.0, 0.8333, 0.3595], ["N", 1.0, 0.3333, 0.3595], ["H", 0.3333, 1.0, 0.338], ["H", 0.1667, 0.1667, 0.338], ["H", 0.3333, 0.5, 0.338], ["H", 0.5, 0.8333, 0.338], ["H", 0.6667, 0.6667, 0.338], ["H", 0.6667, 0.1667, 0.338], ["H", 0.8333, 0.5, 0.338], ["H", 0.0, 0.8333, 0.338], ["H", 1.0, 0.3333, 0.338], ["Ga", 0.9999, 0.5004, 0.0007], ["Ga", 0.1643, 0.8342, 0.0003], ["Ga", 0.9908, 0.0026, 0.0025], ["Ga", 0.1616, 0.3341, 0.9995], ["Ga", 0.3325, 0.6692, 0.996], ["Ga", 0.3232, 0.162, 0.9998], ["Ga", 0.4909, 0.4925, 0.9984], ["Ga", 0.6599, 0.829, 0.9989], ["Ga", 0.5018, 0.0034, 0.9997], ["Ga", 0.6632, 0.3315, 0.001], ["Ga", 0.8313, 0.6711, 0.0006], ["Ga", 0.8297, 0.1668, 0.0033], ["N", 0.1668, 0.6676, 0.0126], ["N", 0.3321, 0.0008, 0.0132], ["N", 0.161, 0.1686, 0.0143], ["N", 0.3295, 0.5027, 0.0122], ["N", 0.4938, 0.8328, 0.0128], ["N", 0.4941, 0.3284, 0.0127], ["N", 0.6602, 0.6595, 0.0131], ["N", 0.8219, 0.9957, 0.0152], ["N", 0.6633, 0.1683, 0.0148], ["N", 0.832, 0.5017, 0.0132], ["N", 0.9982, 0.8365, 0.0137], ["N", 0.9989, 0.3359, 0.0145], ["Ga", 0.168, 0.667, 0.0541], ["Ga", 0.3338, 0.0005, 0.0544], ["Ga", 0.1664, 0.1676, 0.055], ["Ga", 0.333, 0.5013, 0.0538], ["Ga", 0.4987, 0.8328, 0.0539], ["Ga", 0.499, 0.333, 0.0543], ["Ga", 0.6654, 0.6655, 0.0543], ["Ga", 0.831, 0.9985, 0.0556], ["Ga", 0.6655, 0.1665, 0.0554], ["Ga", 0.8334, 0.5004, 0.0547], ["Ga", 1.0, 0.8336, 0.0549], ["Ga", 0.0009, 0.3342, 0.0552], ["N", 0.0, 0.5, 0.0684], ["N", 0.1667, 0.8333, 0.0684], ["N", 0.0, 0.0, 0.0684], ["N", 0.1667, 0.3333, 0.0684], ["N", 0.3333, 0.6667, 0.0684], ["N", 0.3333, 0.1667, 0.0684], ["N", 0.5, 0.5, 0.0684], ["N", 0.6667, 0.8333, 0.0684], ["N", 0.5, 0.0, 0.0684], ["N", 0.6667, 0.3333, 0.0684], ["N", 0.8333, 0.6667, 0.0684], ["N", 0.8333, 0.1667, 0.0684], ["Ga", 0.0, 0.5, 0.1097], ["Ga", 0.1667, 0.8333, 0.1097], ["Ga", 0.0, 0.0, 0.1097], ["Ga", 0.1667, 0.3333, 0.1097], ["Ga", 0.3333, 0.6667, 0.1097], ["Ga", 0.3333, 0.1667, 0.1097], ["Ga", 0.5, 0.5, 0.1097], ["Ga", 0.6667, 0.8333, 0.1097], ["Ga", 0.5, 0.0, 0.1097], ["Ga", 0.6667, 0.3333, 0.1097], ["Ga", 0.8333, 0.6667, 0.1097], ["Ga", 0.8333, 0.1667, 0.1097], ["N", 0.1667, 0.6667, 0.1232], ["N", 0.3333, 1.0, 0.1232], ["N", 0.1667, 0.1667, 0.1232], ["N", 0.3333, 0.5, 0.1232], ["N", 0.5, 0.8333, 0.1232], ["N", 0.5, 0.3333, 0.1232], ["N", 0.6667, 0.6667, 0.1232], ["N", 0.8333, 1.0, 0.1232], ["N", 0.6667, 0.1667, 0.1232], ["N", 0.8333, 0.5, 0.1232], ["N", 0.0, 0.8333, 0.1232], ["N", 1.0, 0.3333, 0.1232], ["Ga", 0.1667, 0.6667, 0.1645], ["Ga", 0.3333, 1.0, 0.1645], ["Ga", 0.1667, 0.1667, 0.1645], ["Ga", 0.3333, 0.5, 0.1645], ["Ga", 0.5, 0.8333, 0.1645], ["Ga", 0.5, 0.3333, 0.1645], ["Ga", 0.6667, 0.6667, 0.1645], ["Ga", 0.8333, 1.0, 0.1645], ["Ga", 0.6667, 0.1667, 0.1645], ["Ga", 0.8333, 0.5, 0.1645], ["Ga", 0.0, 0.8333, 0.1645], ["Ga", 1.0, 0.3333, 0.1645], ["N", 0.0, 0.5, 0.178], ["N", 0.1667, 0.8333, 0.178], ["N", 0.0, 0.0, 0.178], ["N", 0.1667, 0.3333, 0.178], ["N", 0.3333, 0.6667, 0.178], ["N", 0.3333, 0.1667, 0.178], ["N", 0.5, 0.5, 0.178], ["N", 0.6667, 0.8333, 0.178], ["N", 0.5, 0.0, 0.178], ["N", 0.6667, 0.3333, 0.178], ["N", 0.8333, 0.6667, 0.178], ["N", 0.8333, 0.1667, 0.178], ["Ga", 0.0, 0.5, 0.2193], ["Ga", 0.1667, 0.8333, 0.2193], ["Ga", 0.0, 0.0, 0.2193], ["Ga", 0.1667, 0.3333, 0.2193], ["Ga", 0.3333, 0.6667, 0.2193], ["Ga", 0.3333, 0.1667, 0.2193], ["Ga", 0.5, 0.5, 0.2193], ["Ga", 0.6667, 0.8333, 0.2193], ["Ga", 0.5, 0.0, 0.2193], ["Ga", 0.6667, 0.3333, 0.2193], ["Ga", 0.8333, 0.6667, 0.2193], ["Ga", 0.8333, 0.1667, 0.2193], ["N", 0.1667, 0.6667, 0.2329], ["N", 0.3333, 1.0, 0.2329], ["N", 0.1667, 0.1667, 0.2329], ["N", 0.3333, 0.5, 0.2329], ["N", 0.5, 0.8333, 0.2329], ["N", 0.5, 0.3333, 0.2329], ["N", 0.6667, 0.6667, 0.2329], ["N", 0.8333, 1.0, 0.2329], ["N", 0.6667, 0.1667, 0.2329], ["N", 0.8333, 0.5, 0.2329], ["N", 0.0, 0.8333, 0.2329], ["N", 1.0, 0.3333, 0.2329], ["H", 0.3333, 1.0, 0.2544], ["H", 0.1667, 0.1667, 0.2544], ["H", 0.3333, 0.5, 0.2544], ["H", 0.5, 0.8333, 0.2544], ["H", 0.6667, 0.6667, 0.2544], ["H", 0.6667, 0.1667, 0.2544], ["H", 0.8333, 0.5, 0.2544], ["H", 0.0, 0.8333, 0.2544], ["H", 1.0, 0.3333, 0.2544], ["O", 0.4039, 0.6454, 0.693], ["Ti", 0.6808, 0.4695, 0.6546], ["Ti", 0.013, 0.2666, 0.8807], ["Ti", 0.329, 0.3478, 0.8771], ["Ti", 0.6818, 0.1578, 0.6528], ["O", 0.5198, 0.0307, 0.6298], ["O", 0.0438, 0.6958, 0.8471], ["O", 0.1899, 0.1041, 0.8019], ["O", 0.1443, 0.3268, 0.9601], ["O", 0.043, 0.2934, 0.8013], ["O", 0.214, 0.391, 0.631], ["Tb", 0.0931, 0.6752, 0.761], ["O", 0.0854, 0.4453, 0.8721], ["O", 0.1481, 0.227, 0.8629], ["Ti", 0.8702, 0.6883, 0.825], ["Tb", 0.3415, 0.8794, 0.9352], ["Tb", 0.6852, 0.9678, 0.716], ["O", 0.259, 0.5704, 0.7448], ["O", 0.5347, 0.9415, 0.7482], ["Ti", 0.3898, 0.9619, 0.7497], ["O", 0.1168, 0.2794, 0.7537], ["O", 0.4234, 0.2619, 0.8577], ["O", 0.9848, 0.7433, 0.7912], ["O", 0.9522, 0.2938, 0.9163], ["O", 0.1581, 0.6631, 0.6768], ["Tb", 0.4325, 0.5798, 0.6487], ["O", 0.9805, 0.7832, 0.7354], ["O", 0.784, 0.0334, 0.9192], ["O", 0.8218, 0.4825, 0.9106], ["O", 0.4351, 0.1431, 0.7408], ["O", 0.6666, 0.6299, 0.9085], ["Ti", 0.7171, 0.3626, 0.7853], ["O", 0.6203, 0.6018, 0.6799], ["Tb", 0.8277, 0.7905, 0.7662], ["O", 0.5327, 0.3141, 0.7923], ["O", 0.8672, 0.9787, 0.6944], ["O", 0.6529, 0.7422, 0.7334], ["O", 0.8199, 0.473, 0.8146], ["O", 0.5438, 0.4755, 0.6299], ["O", 0.8992, 0.2018, 0.8511], ["Tb", 0.1755, 0.9111, 0.8164], ["O", 0.4394, 0.4438, 0.9604], ["Ti", 0.9122, 0.1873, 0.7707], ["Tb", 0.5019, 0.6271, 0.9345], ["Tb", 0.0194, 0.3544, 0.6505], ["O", 0.4171, 0.5001, 0.8569], ["O", 0.2034, 0.7104, 0.9016], ["O", 0.5853, 0.0121, 0.6801], ["O", 0.1696, 0.8454, 0.9615], ["Ti", 0.2689, 0.2782, 0.9399], ["O", 0.9513, 0.9988, 0.9648], ["O", 0.8535, 0.6715, 0.9609], ["Ti", 0.8365, 0.5087, 0.9486], ["Ti", 0.2035, 0.4457, 0.7769], ["O", 0.8787, 0.014, 0.7803], ["O", 0.2431, 0.8334, 0.7257], ["O", 0.9988, 0.9824, 0.6321], ["Tb", 0.3887, 0.214, 0.6997], ["O", 0.2286, 0.9641, 0.9079], ["O", 0.0246, 0.5284, 0.7235], ["O", 0.7877, 0.241, 0.7847], ["O", 0.1863, 0.1695, 0.6756], ["Tb", 0.3688, 0.8675, 0.6602], ["Ti", 0.5222, 0.5945, 0.7126], ["Tb", 0.1388, 0.5032, 0.9259], ["Ti", 0.1196, 0.8953, 0.7121], ["O", 0.6229, 0.7804, 0.9628], ["O", 0.352, 0.7041, 0.6302], ["O", 0.0071, 0.5254, 0.6301], ["O", 0.8392, 0.6541, 0.6328], ["O", 0.7772, 0.4652, 0.754], ["O", 0.6043, 0.3355, 0.683], ["O", 0.2937, 0.4359, 0.9112], ["Ti", 0.7946, 0.6162, 0.8913], ["O", 0.8555, 0.1697, 0.7331], ["O", 0.8352, 0.1819, 0.9654], ["O", 0.428, 0.4122, 0.7239], ["O", 0.8234, 0.2633, 0.6784], ["O", 0.5195, 0.0231, 0.9608], ["O", 0.6901, 0.345, 0.9614], ["Tb", 0.6883, 0.1669, 0.9319], ["O", 0.2825, 0.881, 0.7807], ["O", 0.163, 0.8307, 0.6324], ["O", 0.5042, 0.0804, 0.9015], ["O", 0.2751, 0.9535, 0.8582], ["Tb", 0.9882, 0.43, 0.8296], ["O", 0.1305, 0.5504, 0.794], ["Ti", 0.1702, 0.0295, 0.6525], ["O", 0.7376, 0.5812, 0.8544], ["Tb", 0.0507, 0.9184, 0.9367], ["O", 0.3667, 0.2493, 0.9083], ["O", 0.3206, 0.6701, 0.955], ["O", 0.6893, 0.3291, 0.632], ["Tb", 0.0493, 0.1731, 0.7108], ["O", 0.8568, 0.5451, 0.6764], ["Tb", 0.5367, 0.4651, 0.8257], ["Ti", 0.9322, 0.1276, 0.9403], ["O", 0.9691, 0.7756, 0.8976], ["O", 0.1702, 0.0692, 0.7276], ["O", 0.0243, 0.8357, 0.6766], ["Tb", 0.8205, 0.8257, 0.6604], ["O", 0.308, 0.1339, 0.6292], ["O", 0.1287, 0.3918, 0.692], ["O", 0.092, 0.1419, 0.92], ["O", 0.9943, 0.5086, 0.9605], ["Tb", 0.8056, 0.3956, 0.7118], ["Ti", 0.1904, 0.5594, 0.7085], ["Tb", 0.0145, 0.1017, 0.8255], ["O", 0.9546, 0.8773, 0.8328], ["Tb", 0.3253, 0.2396, 0.7688], ["O", 0.6417, 0.7837, 0.6324], ["Ti", 0.1375, 0.7983, 0.8799], ["Ti", 0.3768, 0.1108, 0.8853], ["O", 0.2724, 0.1453, 0.9619], ["Ti", 0.0209, 0.6689, 0.6551], ["O", 0.7171, 0.6575, 0.8025], ["O", 0.8254, 0.1642, 0.6305], ["O", 0.2878, 0.9998, 0.6806], ["O", 0.3501, 0.4356, 0.7906]]}, "definitions": "The barrier for holes is the channel's valence edge less the insulator's, and that for electrons is the insulator's conduction edge less the channel's. By our own rule, the glass's valence edge passes over one filled level for every 20 anions, which in oxides usually puts it 0.2 to 0.7 eV under the highest, and with nitrogen can put it further. Its conduction edge passes over up to as many empty levels that are spread over fewer than ten atoms.", "run_times": ["r²SCAN and HSE06 on the channel's crystal in our DFT code (4 atoms): 11 s on 16 vCPUs (Intel Xeon).", "melt, quench and vibrations of the glass with PET-MAD, 6 runs (99 atoms): 1,045 to 2,031 s each on 4 vCPUs (AMD EPYC, Intel Xeon).", "r²SCAN relaxation of the glass in our DFT code, 6 runs (99 atoms): 206 to 1,854 s each on 16 vCPUs (Intel Xeon).", "levels of the glass in our DFT code, once with HSE06 and twice with dielectric-dependent PBE0, 6 runs (99 atoms): 380 to 604 s each on 16 vCPUs (Intel Xeon).", "melt and quench of the insulator on the channel with PET-MAD, 10 runs (287 atoms): 563 to 1,709 s each on 16 vCPUs (AMD EPYC, Intel Xeon).", "r²SCAN relaxation of the stack in our DFT code, 10 runs (377 atoms): 482 to 1,513 s each on 16 vCPUs (Intel Xeon)."]}